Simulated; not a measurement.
{"property": "adsorption energy", "adsorbate": "Co(acac)2", "adsorbate_name": "bis(acetylacetonato)cobalt", "adsorbate_formula": "C10H14CoO4", "surface": "α-cristobalite SiO₂(101) with 4.9 single silanols per nm²", "series": ["Adsorption of compounds of Co on α-cristobalite SiO₂(101) with 4.9 single silanols per nm², changing the ligands", "Adsorption of the compounds M(acac)2 on α-cristobalite SiO₂(101) with 4.9 single silanols per nm², changing the central atom M", "Adsorption of Co(acac)2 on the metals, nitrides and oxides that meet in selective deposition, changing the surface"], "definition": "The energy of the slab with one adsorbate, less those of the relaxed clean slab and the free adsorbate, so that a negative one means binding. It has no zero-point, thermal or spin–orbit term.", "method": "Plane-wave PAW DFT, with a dipole correction and Gaussian smearing of 0.01 eV, extrapolated to none. r²SCAN+rVV10 relaxed the slabs at a cutoff of 570 eV with the Γ point. rev-vdW-DF2, RPBE-D3, HSE06-D3 and ωB97M-V are self-consistent single points on those structures, at 510 eV (570 for ωB97M-V). D3 is the dftd3 library's, with zero damping for RPBE and Becke–Johnson damping for HSE06. The free adsorbate is in a box, at Γ, relaxed from a conformer that the learned potential OrbMol chose. The DFT code's cutoffs are the middle of a smooth edge, and its single points have its search for lower electronic states. Its runs with the adsorbate are spin-polarised, with the total moment held.", "slab": "The slab was cut from the bulk crystal, with two sheets of tetrahedra. Its lowest layers are held at the bulk's places, and their cut bonds are capped with H. Its top was annealed with the learned potential PET-MAD-S 1.6, and r²SCAN+rVV10 then chose among several forms. Its cell has 64 O, 32 Si and 16 H, and one adsorbate on one side, which is 0.61 per nm².", "search": "The learned potential PET-MAD with D3 and another learned potential proposed poses from 240 starts and 64 further moves. DFT took a few steps in 10 trials, and went on to relax 5. The search was for the whole molecule, and didn't look for its reactions, whose products may lie much lower. Starts were put in contact, so a barrier may lie between the gas and a structure here.", "known_errors": "Against 14 measured energies of small molecules on hydroxylated silica, r²SCAN+rVV10 failed our check. It missed them by 0.51 eV on average (95% of their mean), mostly binding too strongly, and changes between like cases by 0.30 eV (326%). The other methods' errors in the energies were 83% in rev-vdW-DF2, 78% in RPBE-D3, 101% in HSE06-D3 and 93% in ωB97M-V. All but one of those cases set a powder against the best site of a small patch of glass, which has deep hollows and strained Si. They leave out additions across a Si–O bond, by a rule made after the first results. On quartz, the one crystal, r²SCAN+rVV10's error was 5%. None of those adsorbates had Co. In 76 adsorptions of molecules on silicon and, less often, its oxide and nitride, mostly weak ones, the mean differences from our values corrected to CCSD(T) were 8% (0.05 eV) for r²SCAN+rVV10, 10% for rev-vdW-DF2, 12% for ωB97M-V, 15% for RPBE-D3 and 17% for HSE06-D3. In 70 random cases, two searches that were at least as thorough as this one differed by over 0.05 eV in five (by up to 1.2 eV, or about 50%), and in a sixth only one of them found a minimum with the molecule whole. So a lower structure is missed in a few per cent or more. In 25 cases, 1.3 to 2 times the area moved the energy by 0.02 eV on average (1%), and 0.19 at most. In 27 cases on nine crystalline faces, a slab half as thick again moved it by 0.01 eV on average (1%) and 0.08 at most, but on rutile TiO₂(110) the thickness moved it by up to 0.3 eV (12%).", "adsorption_energy_eV": {"r²SCAN+rVV10": -1.3, "rev-vdW-DF2": -1.19, "RPBE-D3": -1.18, "HSE06-D3": -1.39, "ωB97M-V": -1.32}, "agreement": "The 5 functionals agree on the sign. They span 0.21 eV, or 16% of r²SCAN+rVV10's value.", "log10_of_the_desorption_rate_per_s": {"about": "Only an estimate, which takes the binding energy for the barrier. Its prefactor of 1e16 per second is assumed, and could be off by two or three powers of ten. Each 0.1 eV of error in the energy is about another, and r²SCAN+rVV10 mostly binds too strongly, so the true rate is probably higher, and may lie outside the range. A reaction may come first.", "150 °C": {"r²SCAN+rVV10": 1, "range_over_the_functionals": [-1, 2]}, "300 °C": {"r²SCAN+rVV10": 5, "range_over_the_functionals": [4, 6]}}, "in_r²SCAN+rVV10": {"geometry": {"about": "A bond here is a distance within 0.4 Å of the sum of two covalent radii, or 0.3 Å with H.", "binding": "No atom of it is within bonding distance of the surface. It accepts 2 hydrogen bonds.", "hydrogen_bonds_ang": [{"surface O–H···O": 1.65}, {"surface O–H···O": 1.72}], "height_of_its_lowest_C_over_the_outermost_O_ang": 1.08, "its_most_changed_bonds_free_and_adsorbed_ang": {"C–O": [[1.275, 1.296], [1.275, 1.29], [1.275, 1.277], [1.275, 1.274]], "Co–O": [[1.914, 1.934], [1.914, 1.924], [1.914, 1.906], [1.914, 1.909]], "C–C": [[1.402, 1.391], [1.502, 1.494], [1.402, 1.394], [1.502, 1.496]]}, "largest_move_in_the_slab_but_for_H_ang": {"O": 0.34}, "shortest_distance_to_its_periodic_images_ang": 4.6}, "parts_of_the_energy_eV": {"straining_the_slab": 0.22, "straining_the_adsorbate": 0.06, "between_its_periodic_images_without_the_slab": -0.01, "joining_the_two_in_those_shapes": -1.57}, "rVV10's_term_within_the_whole_eV": -0.5, "bader_charges_e": {"net_on_the_adsorbate's_atoms": 0.08, "at_its_closest_bonds_before_and_after": {"surface H (which had bonds to 1 O)": [0.62, 0.66], "adsorbate O (which had bonds to 1 C and 1 Co)": [-1.22, -1.24]}}, "dipole_of_the_free_adsorbate_debye": 0.01, "shift_of_the_vacuum_level_on_adsorption_eV": -0.65, "moments_muB": {"free_adsorbate": 3.0, "clean_slab": 0.0, "slab_with_the_adsorbate": 3.0, "of_which_on_the_adsorbate_by_hirshfeld": 2.99}, "other_relaxed_structures": [{"binding": "No atom of it is within bonding distance of the surface. It accepts 3 hydrogen bonds.", "energy_from_the_same_zero_eV": -1.27}], "structure": {"about": "In Å, from the slab's nearest atom, with z along the outward normal.", "cell_ang": [[12.857, 0.0, 0.0], [-2.052, 12.692, 0.0], [0.0, 0.0, 32.0]], "adsorbate": ["Co -1.88 -0.95 2.13", "C -5.03 -3.12 0.43", "C -3.69 -2.82 1.00", "O -3.44 -1.57 1.19", "C -2.80 -3.85 1.28", "C -1.49 -3.71 1.77", "C -0.61 -4.92 1.88", "O -0.95 -2.62 2.14", "H -5.28 -4.18 0.48", "H -5.06 -2.82 -0.62", "H -5.80 -2.54 0.94", "H -3.13 -4.86 1.03", "H -0.13 -4.94 2.86", "H -1.15 -5.85 1.70", "H 0.18 -4.83 1.13", "C -0.04 2.66 0.92", "C -0.79 1.68 1.77", "O -0.94 0.51 1.27", "C -1.28 2.06 3.02", "C -1.96 1.23 3.93", "C -2.41 1.80 5.24", "O -2.25 0.01 3.74", "H 0.07 3.63 1.40", "H 0.95 2.26 0.70", "H -0.56 2.79 -0.03", "H -1.10 3.08 3.33", "H -1.99 1.20 6.05", "H -2.12 2.84 5.37", "H -3.50 1.71 5.31"], "nearest_atoms_of_the_slab": ["H 0.00 0.00 0.00", "H -3.35 -0.67 -0.27", "O 0.82 -3.60 -0.96", "O 0.54 -0.37 -0.74", "O -4.69 -1.50 -2.88", "O -4.99 -6.56 -0.65", "O -3.12 -0.21 -1.11", "O -7.16 -1.61 -2.00", "O -0.63 1.36 -2.42", "H -3.15 1.93 -0.69", "O -3.34 2.88 -0.68", "O -3.47 -4.83 -2.00", "H 0.65 -2.65 -0.82", "O 1.95 1.54 -2.00", "O -6.05 -4.98 -2.43", "O -1.81 4.68 -1.99", "Si -4.73 -5.84 -2.08", "Si -3.18 -1.05 -2.49", "O -8.56 -3.23 -0.55", "Si -6.15 -0.84 -3.00", "O -2.36 -2.45 -2.44", "Si 0.71 0.50 -2.09", "Si -3.06 3.66 -2.09", "H -7.59 -6.55 -0.63", "H -4.84 -7.51 -0.60", "O 0.69 4.88 -2.73", "Si 0.57 -4.23 -2.44", "Si -8.43 -2.60 -2.04"]}}, "orbital_levels_from_the_vacuum_eV": {"about": "A thin slab's edges differ from a thick crystal's, and may be those of either face. An empty level within 1.2 eV of the vacuum is left out.", "r²SCAN+rVV10": {"clean_slab_over_the_whole_zone": {"highest_filled": -8.31, "lowest_empty": -1.59}, "free_adsorbate": {"highest_filled": -4.53, "lowest_empty": -2.31}, "with_the_adsorbate_on_the_mesh": {"highest_filled": -4.97, "lowest_empty": -2.79, "shares_of_those_on_the_adsorbate": [0.99, 0.99]}}, "HSE06": {"clean_slab_over_the_whole_zone": {"highest_filled": -9.17, "lowest_empty": -1.4}, "free_adsorbate": {"highest_filled": -6.06, "lowest_empty": -1.6}, "with_the_adsorbate_on_the_mesh": {"highest_filled": -6.37, "lowest_empty": -1.97, "shares_of_those_on_the_adsorbate": [0.98, 0.99]}}}, "runs_below": "They are those on the slab with its adsorbate, and any that ran out of memory. The references' had like inputs, and are left out with their warnings. The first steps were stopped after six on purpose, which the DFT code can call a failure.", "run_times": ["relaxations with a learned potential, and not DFT (141 atoms): 65 s on one shared H100.", "search for poses with the learned potential PET-MAD-S 1.6.0 and D3 (141 atoms): 3,599 s on 16 vCPUs (AMD EPYC).", "r²SCAN+rVV10 first steps from several poses in the DFT code, 3 runs (141 atoms): 631 to 1,637 s each on 8 vCPUs (AMD EPYC).", "run in the DFT code that needed more memory, 7 runs: 69 to 1,694 s each on 8 vCPUs (AMD EPYC, Intel Xeon).", "r²SCAN+rVV10 relaxation, 5 runs (141 atoms): 409 to 827 s each on 16 vCPUs (AMD EPYC).", "r²SCAN+rVV10 single point, 2 runs (141 atoms): 100 to 265 s each on 16 vCPUs (AMD EPYC).", "rev-vdW-DF2 and RPBE single points (141 atoms): 317 s on 8 vCPUs (AMD EPYC).", "HSE06 single point (141 atoms): 24 s on one H200.", "ωB97M-V single point (141 atoms): 78 s on one H200."]}